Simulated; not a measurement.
{"formula": "Sb2Te", "space_group": "P-3m1", "property": "a calculation that gave no result", "of": {"calculation": "a search for hops corrected by DFT", "settings": {"ion": "Sb", "by": "vacancy", "directions": 3}}, "method": {"name": "a search for hops corrected by DFT, for the crystal as relaxed in r²SCAN+rVV10", "program": "UPET 0.3.1, and the DFT code"}, "caution": "The crystal's structure or ground state is in some doubt; see the notes after the results.", "structure": {"cell": {"a": 4.31, "c": 17.787}, "sites": [["Sb", "2c", 0, 0, 0.3489], ["Sb", "2d", "1/3", "2/3", 0.11], ["Sb", "2d", "1/3", "2/3", 0.4343], ["Te", "1a", 0, 0, 0], ["Te", "2d", "1/3", "2/3", 0.7948]], "relaxed_in": "r²SCAN+rVV10", "starting_structure": "a calculated one from the Materials Project"}, "ground_state": {"method": "r²SCAN+rVV10", "program": "dft", "energy_above_hull_meV_per_atom": 6, "magnetic_order": "none"}, "notes_on_the_results": {"notes": ["No barrier is given for Sb by vacancies in all three directions, since DFT moves the saddle's atoms so far from the learned potential's places that it may be another one. The search ran in the learned potential PET-MAD, in a supercell of 81 atoms that repeats every 12.9 Å, with the crystal's lattice held. The vacancy is neutral, since the crystal is a metal. As the potential relaxes it, without DFT, the vacancy is lowest at Sb2. It is 1.26 eV higher at Sb1 and 1.62 eV higher at Sb3. Energies are counted from the vacancy's lowest form, and the potential's values, with the same correction for the cell's size, are in brackets. Those come from structures that the potential relaxed and DFT didn't. The vacancy's hops calculated in r²SCAN+rVV10 are one from Sb2 to Sb1, of 4.92 Å, with its saddle at 2.32 eV (2.70); one from Sb1 to Sb1, of 5.38 Å along c, at 3.03 eV (2.76). For the lowest vacancy, DFT's energy is that of a structure which the potential relaxed and DFT didn't. The potential's own energies, on structures that it relaxed and DFT didn't, give 2.76 eV. Taken as they stand, DFT's give a path in all three directions at 3.03 eV, which includes +0.10 eV for the cell's size, from structures that the potential relaxed and DFT didn't. That figure fails a check, so it may be far off, and doesn't count as a value. The path also needs 1 other kind of hop, with a lower saddle, which only the potential calculated. In the supercell the potential has 1.50 eV for the saddle that limits its own easiest path, and on the same structures, with no atom moved, a second potential, PET-OMat, has 1.39 eV.", "The remaining notes are on the crystal's structure and ground state.", "The ground state's bands, in r²SCAN+rVV10, touch or overlap only slightly, and that functional can close a real gap."]}, "run_times": {"this_calculation": ["The learned potential PET-MAD, relaxations and nudged elastic bands for a vacancy's hops (80 atoms, at least 6 paths, minima and saddles relaxed again with 242 atoms): 18 min on 16 vCPUs (Intel Xeon).", "The learned potential PET-MAD, finite-difference Hessian to precondition DFT's steps, 3 runs (80 atoms): 51 to 79 s each on 4 vCPUs (AMD EPYC), summing to 3.0 min.", "r²SCAN+rVV10 single point, 13 runs (80 atoms, 36 k-points): 98 s to 2.6 min each on 16 vCPUs (AMD EPYC), summing to 28 min.", "Together these used 12 vCPU-hours."]}}